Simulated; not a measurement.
{"formula": "ErCr2Si2", "space_group": "I4/mmm", "property": "electric field gradients and quadrupole couplings", "method": {"name": "r²SCAN", "program": "our DFT code", "known_error": "In our tests on 74 crystals, none a known magnet or with a U, 83 quadrupole couplings lay typically 10% from the measured ones, but small ones can be far off, and in four salts with nearly degenerate d orbitals Fe's Mössbauer splittings were mostly 1.6 to 3 times too large."}, "notes": ["The gradients are for atoms at rest. Vzz is the tensor's principal value of largest size. A coupling is the size of eQVzz/h, for the isotope's tabulated quadrupole moment Q (Stone, IAEA, INDC(NDS)-0833, 2021).", "The gradients are those of the magnetic state, whose order, uneven filling of the orbitals or slight distortion can give a site a gradient or an asymmetry that the structure's symmetry forbids. Where it makes a site's atoms differ, the largest is given. An NQR line leaves out the hyperfine field of that order, which would split it.", "In our tests on five metals of lanthanides with 4f in the core, each relaxed in both codes, our DFT code's and VASP's gradients at atoms other than the lanthanide and Pt differed by up to a quarter, and small ones and their asymmetries by more.", "Any hyperfine field from the 4f moments of Er is left out.", "The remaining notes are on the crystal's structure and ground state.", "Er is calculated as trivalent, with its 4f electrons held in the core, so their moment and levels are left out. Its PAW file is pslibrary's, regenerated with an added f projector that was set by agreement with VASP.", "r²SCAN can give a metal moments that are too large, or that the real one lacks, and can choose the wrong order.", "r²SCAN's large moments on Cr made several metals' volumes over 5% too large in our tests."], "caution": "Some of these results are doubtful; see the notes after them.", "structure": {"cell": {"a": 3.945, "c": 10.666}, "sites": [["Er", "2a", 0, 0, 0], ["Cr", "4d", 0, 0.5, 0.25], ["Si", "4e", 0, 0, 0.3892]], "relaxed_in": "r²SCAN", "starting_structure": "a calculated one from the Materials Project"}, "values": {"sites": {"Er": {"Vzz_1e21_V_per_m2": null}, "Cr": {"Vzz_1e21_V_per_m2": 2.3, "asymmetry": 0.0, "Vzz_axis": "along c", "isotope": "53Cr", "quadrupole_coupling_size_MHz": 8.35, "highest_NQR_line_MHz": 4.18}, "Si": {"Vzz_1e21_V_per_m2": 1.69, "asymmetry": 0.0}}}, "ground_state": {"method": "r²SCAN", "program": "our DFT code", "energy_above_hull_meV_per_atom": 0, "magnetic_order_without_4f_moments": "antiferromagnetic"}, "notes_on_the_results": {"notes": ["In 10²¹ V/m², Vzz comes out as −4.82 (asymmetry 0.00) at Er. That isn't given as a value, since the 4f electrons are frozen as a round shell, which leaves out their own gradient.", "By Löwdin's projections, Cr's d orbitals hold 5.06 electrons, and dxy + dx²−y² − (dxz + dyz)/2 − dz² is +0.08, with z along the axis of Vzz. These counts move charge from anions to cations, so they compare only between sites with like neighbours, and to about 0.03 electron. A positive imbalance makes Vzz more positive, but uneven p orbitals, which aren't counted, often outweigh it.", "At Si, a coarser mesh of k-points may change the gradient by up to a quarter, or by 0.04 × 10²¹ V/m² where it is small."]}, "run_times": {"this_property": ["Our DFT code, r²SCAN single point with electric field gradients (5 atoms, 5,400 k-points, spin-polarised): 48 s on 16 vCPUs (AMD EPYC).", "Our DFT code, r²SCAN single point with electric field gradients (5 atoms, 2,304 k-points, spin-polarised): 71 s on 4 vCPUs (AMD EPYC).", "Our DFT code, r²SCAN single point (5 atoms, 1,125 k-points, spin-polarised): 48 s on 4 vCPUs (AMD EPYC).", "Together these used 21 vCPU-minutes."]}}